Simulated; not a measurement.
{"material": "amorphous Ti₆₇Si₂₁Hf₁₂ oxide", "nominal_atomic_percent": {"Hf": 4.0, "O": 66.67, "Si": 7.0, "Ti": 22.33}, "how_its_cells_were_made": "The learned potential PET-MAD-S 1.6 cooled 6 melts of about 100 atoms (starting temperature 2800 to 3300 K) at 62 to 72 K/ps, with its pressure corrected to DFT's, to 45% of their starting temperature, and then to 300 K in a few ps. VASP, in r²SCAN+rVV10 without spin, then relaxed each glass's atoms and volume at 0 K. Springs kept the hot anions from pairing. So fast a quench leaves more disorder than a real glass has, and the composition may really crystallise or unmix.", "cell": "Number 3 of 6. One cell's values scatter about the glass's.", "atoms_in_the_cell": {"Hf": 4, "O": 68, "Si": 7, "Ti": 23}, "structure": {"method": "A learned potential's quench, last relaxed in r²SCAN+rVV10 by our DFT code.", "cubic_cell_side_angstrom": 10.657, "positions_angstrom": {"Hf": [[0.42, 6.22, 4.47], [9.8, 6.89, 1.01], [7.4, 9.99, 1.64], [2.8, 1.0, 4.83]], "O": [[5.49, 3.05, 3.96], [9.09, 9.78, 3.22], [8.33, 3.85, 7.91], [8.04, 7.93, 1.54], [1.54, 1.74, 3.19], [6.43, 1.15, 0.45], [4.58, 7.97, 9.14], [0.27, 4.51, 3.33], [0.68, 0.69, 10.64], [4.46, 8.48, 4.93], [8.95, 0.47, 1.16], [5.85, 5.63, 8.85], [2.64, 2.96, 5.44], [1.65, 5.61, 5.98], [9.28, 1.48, 7.37], [0.89, 1.04, 5.74], [2.71, 10.6, 6.81], [2.25, 6.81, 9.54], [5.38, 5.34, 2.47], [9.27, 1.68, 3.85], [6.59, 9.48, 10.48], [2.2, 1.65, 8.76], [8.43, 0.41, 9.36], [2.55, 9.75, 9.37], [9.53, 10.32, 5.81], [4.84, 0.7, 5.49], [2.86, 8.31, 1.39], [1.89, 3.13, 0.28], [8.66, 5.38, 1.87], [6.87, 10.44, 7.45], [7.62, 3.55, 10.34], [2.05, 4.59, 8.3], [6.68, 2.04, 8.56], [10.51, 8.23, 5.1], [4.67, 3.19, 7.04], [6.65, 5.01, 5.97], [8.64, 8.54, 8.24], [9.15, 6.03, 5.21], [10.52, 8.35, 10.48], [10.06, 3.51, 5.86], [5.99, 7.53, 6.94], [8.19, 6.17, 7.45], [6.61, 6.56, 4.08], [0.0, 6.77, 8.02], [1.83, 9.77, 4.51], [3.82, 0.03, 3.26], [4.64, 0.56, 8.5], [5.98, 8.81, 2.74], [5.42, 7.16, 0.78], [7.81, 8.58, 5.19], [7.24, 2.1, 5.84], [10.29, 2.69, 1.69], [4.1, 5.33, 5.06], [10.42, 2.78, 9.41], [0.25, 7.34, 2.62], [6.66, 0.47, 3.3], [3.78, 6.28, 7.3], [0.47, 5.46, 0.36], [7.5, 2.83, 2.11], [8.69, 6.31, 9.82], [0.22, 9.92, 8.0], [2.08, 8.07, 6.66], [8.0, 3.95, 4.19], [5.17, 3.41, 0.77], [2.25, 7.16, 4.0], [3.55, 5.46, 0.46], [3.1, 3.96, 2.48], [0.77, 10.01, 2.15]], "Si": [[9.21, 9.17, 4.68], [1.13, 2.07, 9.92], [6.64, 2.72, 0.74], [4.31, 4.51, 1.58], [3.05, 0.29, 8.36], [5.09, 6.88, 8.09], [9.15, 7.07, 8.42]], "Ti": [[5.79, 1.72, 6.99], [8.53, 4.47, 6.03], [3.39, 7.19, 5.43], [7.5, 4.98, 9.09], [10.19, 0.74, 2.34], [6.48, 7.13, 2.23], [5.19, 10.06, 4.1], [9.12, 3.87, 2.64], [7.26, 6.95, 5.79], [3.21, 4.18, 6.51], [6.37, 0.17, 9.38], [3.77, 7.43, 0.07], [8.72, 2.24, 8.93], [0.74, 9.73, 9.74], [5.71, 4.82, 4.37], [1.76, 6.52, 7.74], [8.65, 10.28, 7.66], [1.92, 4.99, 10.14], [9.93, 1.72, 5.61], [1.39, 3.26, 2.33], [1.0, 9.66, 6.18], [1.71, 8.67, 2.79], [7.07, 2.15, 3.99]]}}, "density": {"method": "The volume that VASP's r²SCAN+rVV10 gave after the learned potential's quench.", "known_error": "It was 4% from the measured density (root mean square) in 45 oxide glasses and dense films.", "g_per_cm3": 4.25}, "thermal_conductivity": {"method": "Calculated by the harmonic theory of Allen and Feldman, in r²SCAN+rVV10 without spin, by our plane-wave PAW DFT code. That relaxed the cell's atoms again at its volume, to 0.003 eV/Å, and found its force constants by perturbation theory, at 500 eV and Γ. They were interpolated to 4×4×4 wavevectors, with the long-ranged forces of the Born charges. A mode's diffusivity sums its couplings to the others by the heat flux, and we gave that sum's delta function a Gaussian's standard deviation of 1.2 meV, which is four spacings of the lower half of the modes. The modes have Bose–Einstein statistics, and the structure is frozen at every temperature. Anharmonicity, the long free paths of sound waves, any electrons' heat and a film's interfaces are left out.", "known_error": "It usually reads low, and it failed its check on films. For about 55 bulk oxide glasses at room temperature, it gave a median 0.8 of the measured value, and 0.65 to 1.1 for eight in ten. About a quarter of those were measured as diffusivities, which we multiplied by our own heat capacities. For 19 oxide and nitride films the median was 0.8 too, but that range was 0.5 to 1.6, and it predicted the changes between one laboratory's films no better than assuming none. In–Zn and In–Ga–Zn oxides read 0.45 to 0.75, and no oxide of Hf or Zr could be checked. Other temperatures are nearly unchecked, and the cold values can be much lower still, as Si₃N₄'s was at 100 K.", "at_300_k_w_per_m_k": 0.969, "along_x_y_and_z_at_300_k_w_per_m_k": [0.997, 0.977, 0.934], "by_temperature_w_per_m_k": {"100 K": 0.431, "150 K": 0.631, "200 K": 0.779, "250 K": 0.889, "300 K": 0.969, "400 K": 1.08, "500 K": 1.14, "600 K": 1.18}}, "dielectric_response": {"method": "Perturbation theory in r²SCAN+rVV10 by our DFT code, on a shifted 2×2×2 mesh, with the ions' part from the harmonic modes at Γ. One soft mode can dominate that part in a cell.", "known_error": "These weren't themselves checked against measurements. In 356 oxide cells both constants were a median 2% above those of a method in VASP, whose static constant erred by about 25% against measured oxides. That one was 1.6 to 1.8 times too high for five of nine films with much La or Zr, and only 0.4 to 0.6 of the four highest measured constants, those of Nb₂O₅, SrTa₂O₆, LaLuO₃ and a bismuth borate.", "electronic_dielectric_constant": 4.51, "static_dielectric_constant": 18.2, "mean_born_charges_e": {"Hf": 5.6, "O": -2.38, "Si": 3.91, "Ti": 4.86}}, "run_times": ["r²SCAN+rVV10 relaxation, perturbation theory with a field and Allen–Feldman sums in our DFT code (102 atoms): 663 s on 16 vCPUs (AMD EPYC)."]}